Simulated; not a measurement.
{"formula": "MoCr2Si", "space_group": "Ama2", "property": "altermagnetism and spin splitting", "method": {"name": "r²SCAN", "program": "dft", "known_error": "Its classing of a given order agreed with a second analysis for all 137 antiferromagnets in our tests, so it is as sure as the calculated order and structure."}, "notes": ["In the calculated order, spins are opposed in all of the Cr1–Cr1 pairs at 2.32 Å. An element's sites are numbered as they come in the structure. The real crystal's pattern can be another.", "The remaining notes are on the crystal's structure and ground state.", "r²SCAN puts the magnetic metals Cr, Fe and Co too low in energy beside many of their compounds, so one that has been made can seem unstable, most of all where that element is among its competing phases.", "r²SCAN can give a metal moments that are too large, or that the real one lacks, and can choose the wrong order."], "caution": "Some of these results are doubtful; see the notes after them.", "structure": {"cell": {"a": 4.635, "b": 6.623, "c": 6.627}, "sites": [["Mo", "4b", 0.25, 0.1257, 0], ["Cr", "4a", 0, 0, 0.3732], ["Cr", "4b", 0.25, 0.3722, 0.2474], ["Si", "4b", 0.25, 0.2413, 0.624]], "relaxed_in": "r²SCAN", "starting_structure": "a calculated one from the Open Quantum Materials Database"}, "values": {"is_altermagnet": false, "largest_spin_moment_within_a_sphere_μB": 1.83, "best_other_order_less_best_altermagnet_meV_per_magnetic_atom": null}, "ground_state": {"method": "r²SCAN", "program": "dft", "energy_above_hull_meV_per_atom": 64, "magnetic_order": "antiferromagnetic"}, "notes_on_the_results": {"notes": ["It isn't an altermagnet, since a translation takes one spin's atoms to the other's, which makes the two spins' bands the same at every k-point. Of the orders that were searched, the best altermagnet lies within 4 meV per magnetic atom of it, which is too close to rank. That compares the best order of each sort on the structure and k-points of the search's rougher runs, and so leaves out what each gains by relaxing."]}}